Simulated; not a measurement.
{"formula": "La5Ni2Sn", "space_group": "I4/mcm", "property": "plasma frequency and Fermi velocity", "method": {"name": "r²SCAN", "program": "The DFT code and BoltzTraP2 26.3.1", "known_error": "In our tests on 28 metals, its plasma frequencies missed the measured ones by 13% in the median and were mostly too high, most of all in the magnets Fe and FeSn, at 1.7 and 2.6 times the measured."}, "notes": ["BoltzTraP2 interpolated the bands from 330 irreducible k-points. The sums over the Fermi surface are at 300 K, without spin–orbit coupling. The plasma frequency is Drude's, unscreened. All electrons are taken to have one mean free path λ, which isn't calculated. Correlations that make electrons heavier are left out.", "These are the figures of the magnetic order that is given, and can change much with that order."], "caution": "The crystal's structure or ground state is in some doubt; see the notes after the results.", "structure": {"cell": {"a": 8.12, "c": 13.801}, "sites": [["La", "4c", 0, 0, 0], ["La", "16l", 0.1567, 0.6567, 0.1359], ["Ni", "8h", 0.3745, 0.8745, 0], ["Sn", "4a", 0, 0, 0.25]], "relaxed_in": "r²SCAN", "starting_structure": "a calculated one from the Alexandria database"}, "values": {"plasma_frequency_eV": 2.17, "rms_fermi_velocity_1e5_m_per_s": 2.39, "resistivity_times_mean_free_path_1e-16_ohm_m2": 27.3, "lowest_plasma_frequency_eV": 1.88, "highest_plasma_frequency_eV": 2.29, "resistivity_times_mean_free_path_along_best_axis_1e-16_ohm_m2": 24.9, "resistivity_times_mean_free_path_along_worst_axis_1e-16_ohm_m2": 33.9, "spin_polarisation_of_current_percent": -5}, "ground_state": {"method": "r²SCAN", "program": "dft", "energy_above_hull_meV_per_atom": 30, "magnetic_order": "ferromagnetic", "kind_of_order_is_decided_in_this_method": false}, "notes_on_the_results": {"notes": ["The plasma frequency is 2.29 eV in the ab plane and 1.88 along c, with a root mean square of 2.17.", "The resistivity times λ is 24.9 × 10⁻¹⁶ Ω m² in the ab plane and 33.9 along c, with a harmonic mean of 27.3.", "The mean plasma frequency is 1.49 eV for the majority spin and 1.57 eV for the minority spin, which add in squares. In these sums the two spins have 0.47 and 0.42 states per eV and atom, with root-mean-square velocities of 2.28 and 2.52 × 10⁵ m/s. With one relaxation time, the current's spin polarisation is 5%, in favour of the minority spin.", "The remaining notes are on the crystal's structure and ground state.", "The magnetic order is undecided, since the lowest states are too close to rank with confidence. DFT often gives a metal weak moments that the real one lacks, so this one's may not be real."]}, "run_times": {"this_property": ["r²SCAN single point with band energies, 7 runs (16 atoms, 200 k-points, spin-polarised): from 82 s (bands at 27 k-points) to 5.0 min (bands at 320 k-points) on 16 vCPUs (Intel Xeon), summing to 21 min.", "BoltzTraP2, band interpolation and Boltzmann transport, 4 runs (16 atoms): from 6 s (24 bands, 27 irreducible k-points) to 8 s (25 bands, 330 irreducible k-points) on 4 vCPUs (AMD EPYC), summing to 27 s.", "Together these used 5.6 vCPU-hours."]}}